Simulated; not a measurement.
{"formula": "Y6ZnGa2", "space_group": "Immm", "property": "optical response and colour of a metal", "method": {"name": "r²SCAN", "program": "dft", "known_error": "In our tests on 21 metals, its reflectance near 633 nm missed the measured one by 4 percentage points in the median, but by 19 to 28 in copper, TiN and AuAl₂, and in an earlier test by 38 in VN."}, "notes": ["The spectrum is that of independent particles, without local fields or spin–orbit coupling. The free electrons' damping isn't calculated, but taken as 0.1 eV. The transitions between bands are smeared by 0.1 eV, and their lifetimes, which would smooth peaks and dips, are left out.", "A reflectance is a flat surface's at normal incidence, and the colour is that of its mirror reflection in daylight. They and ε are means over polarisations. The film is free-standing and has that mean ε, and the sunlight is AM1.5G. The sphere is far smaller than the wavelength, and a value for a range is a mean over photon energy.", "The lowest plasmon is taken as the first energy at which ε₁ rises through zero with an ε₂ under 2, or under 5 if that zero is sharp. The strongest peak of energy loss can lie far higher. Over 8 eV ε₁ often grazes zero, so the plasmon can be many eV wide, and another zero could have counted. Its energy hasn't been tested against measurement."], "structure": {"cell": {"a": 9.67, "b": 9.625, "c": 10.433}, "sites": [["Y", "8l", 0, 0.2986, 0.3238], ["Y", "8m", 0.1943, 0, 0.2439], ["Y", "8n", 0.1781, 0.2719, 0], ["Zn", "2a", 0, 0, 0], ["Zn", "2c", 0.5, 0.5, 0], ["Ga", "4e", 0.3493, 0, 0], ["Ga", "4j", 0.5, 0, 0.3797]], "relaxed_in": "r²SCAN", "starting_structure": "a calculated one from the Alexandria database"}, "values": {"unscreened_plasma_energy_of_free_electrons_eV": 1.44, "least_unscreened_plasma_energy_over_polarisations_eV": 1.29, "polarisation_of_plasmon_and_onset": "along a", "lowest_plasmon_eV": 12.88, "interband_onset_eV": null, "reflectance_percent": {"450 nm": 47, "550 nm": 51, "633 nm": 51, "650 nm": 51}, "permittivity_at_633_nm": {"ε1": -0.45, "ε2": 16}, "interband_ε2": {"0.5 eV": 43, "0.75 eV": 47, "1 eV": 35, "1.25 eV": 29, "1.5 eV": 23, "2 eV": 16, "3 eV": 8.5, "5 eV": 6.3}, "plasmonic_quality_−ε1/ε2_at_633_nm": 0.03, "colour_CIELAB": {"L*": 77, "a*": 0, "b*": 4, "C*": 4}, "sunlight_absorbed_by_an_opaque_piece_percent": 46, "daylight_through_a_10_nm_film_percent": 31, "width_of_hyperbolic_range_eV": 0.0, "absorption_of_a_small_sphere_in_water_um2_per_um3": {"400 to 700 nm": 22, "700 to 1350 nm": 5.9}, "mean_interband_ε2_from_800_to_2500_nm": 35}, "ground_state": {"method": "r²SCAN", "program": "dft", "energy_above_hull_meV_per_atom": 24, "magnetic_order": "none"}, "notes_on_the_results": {"notes": ["The free electrons' plasma energy is 1.44 eV (1.7 along a, 1.3 along b and 1.3 along c). The plasmon is given for light polarised along a, where the crystal conducts best. That polarisation's ε₁ first rises through zero at 0.37 eV, but with an ε₂ of 62 that is too damped to count as a plasmon. The lowest zero that is sharp, or has little loss, is the plasmon at 12.88 eV.", "Up to 8 eV, the mean ε₂ of the transitions between bands has a local peak of 8.0 at 5.5 eV. For light polarised along a, the ε₂ of the transitions between bands is already over 1 at 0.3 eV, the lowest energy that is looked at, so no onset is given. A clear window, in which it stays under 1 just above the plasmon, is looked for only where the plasmon lies under 5 eV.", "At 633 nm, by axis, ε is 1.4 + 17i along a, 2.3 + 15i along b and −5.0 + 15i along c. Depending on the polarisation, it reflects 50% along a, 47% along b and 57% along c, a contrast of 10 points.", "The absorption of a small sphere of it in water has no strong, clear peak between 0.5 and 5 eV, but rises to 55 μm² per μm³ by 5 eV. The sphere's plasmon needs ε₁ near −3.5 and a small ε₂.", "From 4.09 eV to 4.72 eV, ε₁ is negative for one polarisation and positive for another, and that is the widest of several such stretches. But to count as hyperbolic it has to be larger in size than ε₂ in both, and no such range is 0.05 eV wide. Within that stretch it comes nearest at 4.48 eV, where ε is −1.0 + 5.9i along a, 0.00 + 5.4i along b and 1.2 + 5.1i along c."]}, "run_times": {"this_property": ["r²SCAN single point with independent-particle optics (18 atoms, 5×5×5 k-mesh, 298 bands, k·p interpolation between the k-points): 2.0 min on 16 vCPUs (AMD EPYC)."]}}